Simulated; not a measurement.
{"formula": "Ag2Te", "space_group": "P2_1/c", "property": "lattice thermal conductivity", "of": {"temperature_K": 600}, "method": {"name": "the phonons' Boltzmann equation with three-phonon, four-phonon and isotope scattering but none by electrons, and wave-like tunnelling between branches, on forces from r²SCAN", "program": "The DFT code, phono3py 4.13 and FourPhonon 1.3, with our own scripts for the force constants", "known_error": "In our tests near 300 K, some in PBEsol, crystals that were too anharmonic for this method or had imaginary modes came out at 0.3 to 4 times the measured value."}, "notes": ["In r²SCAN the crystal has no gap, or one of under 0.1 eV. Heat that electrons carry, which is most of a good metal's, is left out, and so is their scattering of phonons. In our test, InAs, InSb and black phosphorus, whose calculated gaps are under 0.1 eV, came within 13% of their measured conductivities. Cu, TiC and θ-TaN came within 15% of the lattice's part in published calculations that have that scattering, but W was 4 times as high. Al was about 2 to 3.5 times as high as published even without it. TiN, HfN, TaC and NbC, which were checked for their high values, were 4 to 9 times as high as published lattice parts.", "An element's sites are numbered in the order in which the structure lists them.", "The supercells' electrons are smeared by 0.2 eV, which weakens any anomaly that comes from the Fermi surface.", "Wavevectors q are in the reciprocal axes of the conventional cell.", "The values leave out spin–orbit coupling.", "The remaining notes are on the crystal's structure and ground state.", "A real form can lie above another if it is made at high pressure or temperature. DFT can also misrank two forms, as r²SCAN puts rutile above anatase, and hcp Co above bcc.", "r²SCAN puts Cu's and Ag's filled d levels too high, so such a compound's gap is typically 0.6 to 1.1 eV too narrow, and can close."], "caution": "Some of these results are doubtful; see the notes after them.", "values": {"conductivity_W_per_m_K": null}, "structure": {"cell": {"a": 8.004, "b": 4.498, "c": 9.054, "beta": 121.93}, "sites": [["Ag", "4e", 0.0322, 0.1174, 0.1589], ["Ag", "4e", 0.3349, 0.645, 0.3471], ["Te", "4e", 0.2724, 0.1468, 0.5316]], "relaxed_in": "r²SCAN", "starting_structure": "a measured one from the Crystallography Open Database"}, "ground_state": {"method": "r²SCAN", "program": "dft", "energy_above_hull_meV_per_atom": 9, "magnetic_order": "none"}, "notes_on_the_results": {"notes": ["The conductivity isn't settled, since in displacements as large as thermal motion's at 600 K the cubic forces are 45.9% of the harmonic ones, and we trust force constants of the lattice at rest only up to 30%. The fitted force constants give no imaginary phonon.", "Its phonons' widths are on average 42.8% of their frequencies, counting none as over 100%, where we trust this perturbation theory only up to 8%. Without four-phonon scattering, whose calculated rates are unsure once they are so high, the mean width would be 26.4%. The solution itself came to 0.26 W/(m K), as a mean over directions. That and the figures below may be far off, and count as no values. In our tests, crystals that were too anharmonic mostly came out at 0.4 to 0.9 times their measured conductivities, but CuI at 4 times. The force constants were fitted to the forces in 118 randomly displaced supercells, without the long-range forces of Born charges, which need a gap.", "By direction, the solution came to 0.30 W/(m K) along a, 0.20 along b and 0.29 along c, and its principal values are 0.20, 0.25 and 0.31. The lowest lies along b.", "The heat capacity is 1.79 MJ/(m³ K). In displacements as large as classical thermal motion's, the cubic forces are 46% of the harmonic ones. The strongest bonds set that figure, which says little of a loosely held atom. Over all the modes, most of which carry little heat, the phonons' widths are on average 42.8% of their frequencies, and would be 26.4% without four-phonon scattering. Four-phonon collisions make 40% of the scattering of those that carry the heat.", "Half of the heat is carried by phonons below 24 cm⁻¹, and nine tenths below 97, in a spectrum that reaches 143. Half is carried by free paths of over 0.85 nm, in modes that hold 1.1% of the heat capacity. Half is carried by phonons that are faster than 1.1 km/s, and half by those that live longer than 0.70 ps. These medians follow whichever modes still carry the heat, so more scattering can raise them.", "By frequency, in steps of 20 cm⁻¹ from zero, the shares of the heat are 39, 27, 13, 7, 5 and 5%, with 4% above 120. By branch, counted from the lowest at each wavevector, the first 6 carry 20, 24, 14, 4, 3 and 4%, and the other 30 together 31%.", "These are the 8 modes with the largest shares of the heat on this mesh of 735 wavevectors, each with its number of equivalent wavevectors, its frequency, speed and lifetime, and their joint share: branch 3 at q = (1/7, 0, 0), ×2, 21 cm⁻¹, 3.0 km/s, 2.4 ps, 2.8%; branch 1 at q = (1/7, 0, 0), ×2, 9 cm⁻¹, 1.3 km/s, 11 ps, 2.7%; branch 2 at q = (1/7, 1/15, −1/7), ×4, 12 cm⁻¹, 1.4 km/s, 6.2 ps, 2.6%; branch 3 at q = (0, 0, 1/7), ×2, 19 cm⁻¹, 2.8 km/s, 2.5 ps, 2.5%; branch 1 at q = (1/7, 1/15, 0), ×4, 11 cm⁻¹, 1.3 km/s, 6.0 ps, 2.1%; branch 2 at q = (0, 1/15, 0), ×2, 7 cm⁻¹, 1.4 km/s, 10 ps, 2.1%; branch 2 at q = (1/7, 0, −1/7), ×2, 9 cm⁻¹, 1.4 km/s, 7.6 ps, 1.9%; branch 2 at q = (0, 1/15, 1/7), ×4, 12 cm⁻¹, 1.4 km/s, 4.9 ps, 1.9%. The modes nearest Γ also stand for the longer waves that the mesh misses, so their shares, and those of the lowest frequencies, depend on the mesh. The four-phonon rates are sampled at random, so the lifetime and share of a mode that is scattered mostly that way can be far off.", "It would be 21% higher without four-phonon scattering, the same with one isotope of each element, and the same by relaxation times, which treat every collision as resisting the flow. Tunnelling between modes gives 76% of it, or 0.19 W/(m K), which is left out of the shares of the heat above. Our own correction for the longest sound waves, which phono3py's mesh samples poorly, gives 3% of the conductivity. In grains of 100 nm, whose walls scatter every phonon, it is 0.25 W/(m K), or 96% as much. That includes 0.19 W/(m K) of tunnelling, which was calculated again with the walls' scattering added to the modes' widths. Of the heat in those grains, tunnelling aside, half is carried below 25 cm⁻¹ and nine tenths below 98, and the lowest three branches carry 57%. With tunnelling, the conductivity within such a grain is 0.30 W/(m K) along a, 0.20 along b and 0.29 along c. Tunnelling isn't calculated again for the mean values without four-phonon scattering and with one isotope of each element, but is held at 0.19 W/(m K).", "By the fitted force constants, the lowest optical mode at Γ is 27 cm⁻¹, with 63% of its kinetic energy on Ag (32% on Ag1 and 31% on Ag2) and 37% on Te; and the lowest mode of the waves that double the cell, at q = (0, 0, 1/2), is 21 cm⁻¹, with 66% of its kinetic energy on Ag (43% on Ag1 and 23% on Ag2) and 34% on Te. Under 40 cm⁻¹ the fit can be off by tens of cm⁻¹, and can hide a weak instability. A mode can be low because its atoms are heavy, so these shares needn't show which atom is held most loosely.", "At 600 K its phonons are strongly damped. Heat then also shifts their frequencies, which is left out, and can change the value by a third or more.", "A separate calculation of its harmonic spectrum, by frozen waves, found no imaginary mode at its own wavevectors.", "The remaining notes are on the crystal's structure and ground state.", "The crystal lies 9 meV per atom above another structure of this formula, one from our own calculations in space group P2_1/c too but with its atoms arranged differently."]}, "run_times": {"this_property": ["Drawing of randomly displaced supercells: 2 s on 4 vCPUs (AMD EPYC).", "r²SCAN single point, 122 runs: from 13 s (36 atoms, 18 k-points) to 92 s (60 atoms, 36 k-points) on 16 vCPUs, summing to 73 min.", "phono3py and FourPhonon, phonon Boltzmann transport with three-phonon scattering and randomly sampled four-phonon processes, after a fit of force constants to given forces (12 atoms, 735 three-phonon q-points): 4.2 min on 16 vCPUs (AMD EPYC).", "Together these used 21 vCPU-hours."]}}